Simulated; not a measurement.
{"formula": "PdIn", "space_group": "Pm-3m", "property": "sound speeds, the Debye temperature, and rough estimates of the thermal conductivity", "method": {"name": "Christoffel's equation for sound, starting from the crystal as relaxed in rev-vdW-DF2", "program": "VASP 6.6.1", "run_in": "rev-vdW-DF2", "by_quantity": ["Debye temperature, longitudinal speed of sound, transverse speed of sound: rev-vdW-DF2, from the elastic constants"], "in_general": "The elastic constants, from strained cells in the ground state's own method, give the speeds and the Debye temperature. Cahill's model gives the conductivity of a glass, and Slack's formula a rough one for the crystal, with no scattering calculated and the anharmonicity guessed from Poisson's ratio. In our test on 51 measured crystals, with r²SCAN's elastic constants, Slack's was typically off by a factor of 2.6, either way. The ground state's own program gives the stresses. Our own scripts fit the elastic constants to them, and apply the published formulas."}, "structure": {"cell": {"a": 3.278}, "sites": [["Pd", "1a", 0, 0, 0], ["In", "1b", 0.5, 0.5, 0.5]], "relaxed_in": "rev-vdW-DF2", "starting_structure": "a calculated one from the Materials Project"}, "values": {"longitudinal_sound_speed_of_a_polycrystal_in_km/s": 3.91, "shear_sound_speed_of_a_polycrystal_in_km/s": 1.67, "Debye_mean_of_the_sound_speeds_in_km/s": 1.86, "highest_sound_speed_in_any_direction_in_km/s": 4.18, "lowest_sound_speed_in_any_direction_in_km/s": 1.19, "acoustic_impedance_of_a_polycrystal_in_MRayl": 40.8, "Debye_temperature_from_the_elastic_constants_in_K": 213, "least_lattice_thermal_conductivity_at_300_K_by_Cahill's_model_in_W/(m_K)": 0.56, "lattice_thermal_conductivity_at_300_K_by_Slack's_formula_in_W/(m_K)": null}, "notes_on_the_results": {"notes": ["Sound, from the elastic constants by VASP's rev-vdW-DF2: in a polycrystal 3.91 km/s lengthwise and 1.67 in shear, from a bulk modulus of 120 GPa, a shear modulus of 29.2 GPa and a density of 10.43 g/cm³. Its acoustic impedance is 40.8 MRayl.", "The three waves' speeds in km/s are 3.66, 2.10 and 2.10 along a. Over all directions they range from 1.19 to 4.18.", "Debye temperature: 213 K, from a mean speed of 1.86 km/s, which is over the single crystal's directions and weights the slowest waves most.", "Cahill's model gives 0.56 W/(m K) at 300 K for the conductivity that its lattice would have as a glass, which is roughly the least that it could have.", "In rev-vdW-DF2 it is a metal, whose electrons carry and scatter heat, so Slack's estimate is left out."]}, "run_times": {"this_calculation": ["The learned potential PET-OMat, finite-difference Hessian to precondition DFT's relaxation, 2 runs (2 atoms): 1 to 2 s each on 4 vCPUs (Intel Xeon).", "VASP, rev-vdW-DF2 relaxation in a fixed cell for the elastic constants, 2 runs (2 atoms, 25×25×25 k-mesh, 1 step): 2.9 to 4.5 min each on 16 vCPUs (AMD EPYC).", "Together these used 2.0 vCPU-hours."]}}